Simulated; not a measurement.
{"formula": "RbAl(NH2)4", "space_group": "P4/n", "property": "dielectric response", "method": {"name": "r²SCAN perturbation theory for the field, and r²SCAN+rVV10 finite displacements for the vibrations, at 0 K", "program": "dft"}, "notes": ["Harmonic stretches of bonds to H lie several per cent above the real ones.", "Any group that turns in the real crystal, and would add to the static permittivity, is held here in one orientation.", "The indices and the reflectance, at normal incidence, hold well below the gap and above the vibrations, and the polarisability is by Clausius and Mossotti's relation. A single permittivity is a mean over directions, and the single index and the reflectance follow from the mean electronic permittivity. The principal indices are listed lowest first, and the birefringence is their spread.", "Tensors have x along a and y in the plane of a and b, and a Born tensor is that of the atom at its site's listed position, with a row for each direction of the field. An element's sites are numbered in the structure's order.", "The listed frequencies are harmonic, at Γ and transverse, with each degenerate set given once. Stability away from Γ wasn't calculated.", "The remaining notes are on the crystal's structure and ground state.", "The gap in r²SCAN+rVV10 is typically 20 to 30% too narrow, by our tests."], "structure": {"origin_choice": 2, "cell": {"a": 7.181, "c": 5.164}, "sites": [["Rb", "2c", 0.25, 0.25, 0.232], ["Al", "2a", 0.25, 0.75, 0], ["N", "8g", 0.0788, 0.6523, 0.2308], ["H", "8g", 0.0381, 0.4236, 0.8008], ["H", "8g", 0.0665, 0.7141, 0.4066]], "relaxed_in": "r²SCAN+rVV10", "starting_structure": "a measured one from the Crystallography Open Database"}, "values": {"static_permittivity": 6.94, "electronic_permittivity": 2.71, "ionic_permittivity": 4.23, "refractive_index": 1.65, "principal_refractive_indices": [1.626, 1.657, 1.657], "birefringence": 0.031, "reflectance_below_the_gap": 0.06, "electronic_polarisability_Å3_per_formula_unit": 11.5, "static_permittivity_tensor": [[7.37, 0, 0], [0, 7.37, 0], [0, 0, 6.07]], "electronic_permittivity_tensor": [[2.75, 0, 0], [0, 2.75, 0], [0, 0, 2.64]], "born_charges_e": [{"site": "Rb", "mean": 1.21, "tensor": [[1.25, 0.01, 0], [-0.01, 1.25, 0], [0, 0, 1.13]]}, {"site": "Al", "mean": 2.32, "tensor": [[2.15, 0.02, 0], [-0.02, 2.15, 0], [0, 0, 2.65]]}, {"site": "N", "mean": -1.39, "tensor": [[-1.36, 0, 0.05], [0.05, -1.43, 0.19], [0.03, 0.17, -1.37]]}, {"site": "H1", "mean": 0.27, "tensor": [[0.28, 0.03, 0.04], [0.01, 0.33, -0.02], [-0.02, -0.03, 0.21]]}, {"site": "H2", "mean": 0.23, "tensor": [[0.19, -0.01, 0.14], [-0.01, 0.3, 0], [0.16, 0.01, 0.21]]}], "infrared_active_frequencies_cm-1": [63, 103, 150, 206, 285, 297, 488, 517, 557, 612, 650, 717, 736, 842, 1560, 1561, 3462, 3465, 3545, 3546], "permittivity_that_each_adds": [0.66, 1.31, 0.92, 0.17, 0.3, 0.01, 0.24, 0.16, 0.12, 0.05, 0.12, 0.03, 0.06, 0.05, 0.01, 0.0, 0.0, 0.0, 0.01, 0.0], "other_optical_frequencies_cm-1": [47, 68, 96, 121, 131, 136, 159, 203, 248, 276, 286, 303, 424, 465, 474, 504, 547, 578, 583, 599, 622, 626, 684, 704, 708, 742, 748, 749, 1578, 1586, 1589, 1627, 3456, 3462, 3463, 3474, 3544, 3544, 3549, 3552], "highest_polar_longitudinal_frequency_cm-1": 3551}, "measured": ["Measured: highest zone-centre phonon 3400 cm⁻¹ (infrared spectroscopy)."], "ground_state": {"method": "r²SCAN+rVV10", "program": "dft", "energy_above_hull_meV_per_atom": 0, "magnetic_order": "none"}, "notes_on_the_results": {"notes": ["Of the 4.23 that the ions add to the mean permittivity, 1.31 comes from the vibration at 103 cm⁻¹ (kinetic energy 49% Rb, 35% N and 13% Al), 0.92 from that at 150 cm⁻¹ (91% N) and 0.66 from that at 63 cm⁻¹ (51% Rb, 29% N and 14% Al). The polar vibrations' mean frequency, weighted by what each adds and taken over inverse squares, is 111 cm⁻¹.", "The lowest optical vibration's kinetic energy is 100% Rb, and the highest one's 92% H.", "The structure's symmetry forbids piezoelectricity.", "The remaining notes are on the crystal's structure and ground state.", "Its volume ends 10% smaller than in the measured structure from which it began. The calculation leaves out thermal and zero-point expansion."], "on_the_method": {"known_error": "In our tests against measurements, in r²SCAN, electronic permittivities of main-group and closed-shell compounds were typically 4% too high (65 crystals), and static ones under 20 were 4% off (85, mostly measured at room temperature), but no tested crystal was molecular or hydrogen-bonded."}}, "run_times": {"this_property": ["r²SCAN+rVV10 finite-difference Γ-point phonons with their ground state (28 atoms, 48 k-points): 2.1 min on 16 vCPUs (Intel Xeon).", "r²SCAN DFPT permittivity and Born charges with their ground state (28 atoms, 48 k-points, further k-points of its own for the field's response): 11 s on 16 vCPUs (AMD EPYC).", "Together these used 36 vCPU-minutes."]}}